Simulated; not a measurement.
{"formula": "Ca2Sb2S5", "space_group": "P2_1/c", "property": "point defect", "of": {"defect": "Sn on Sb's site", "site": ["Sb", "4e", 0.124, 0.7421, 0.5721]}, "method": {"name": "HSE06 supercell at one k-point, with the atoms held where r²SCAN+rVV10 left them after a search in PBEsol, and corrected for its size", "program": "VASP 6.6.1, with our DFT code for the band gap and the permittivities, and pydefect 0.10.1 for the correction", "known_error": "Twenty donors' levels were 0.13 eV from measured ones on average, but the eight deeper than 0.1 eV were 0.3 off and the worst 1.2; it binds localised holes less deeply than our study in r²SCAN, by up to 2 eV in the widest gaps."}, "notes": ["Only the nearest neighbours are listed, so longer bonds may be left out.", "The remaining notes are on the crystal's structure and ground state.", "The gap in r²SCAN+rVV10 is typically 20 to 30% too narrow, by our tests."], "caution": "Some of these results are doubtful; see the notes after them.", "values": {"host_band_gap_eV": 2.14, "stable_charges": [1, 0, -1], "transition_levels": [{"charges": "+1/0", "above_valence_band_eV": 0.33, "below_conduction_band_eV": 1.81}, {"charges": "0/-1", "above_valence_band_eV": 0.68, "below_conduction_band_eV": 1.47}]}, "structure": {"cell": {"a": 15.04, "b": 5.689, "c": 11.33, "beta": 111.17}, "sites": [["Ca", "4e", 0.1059, 0.2211, 0.3068], ["Ca", "4e", 0.3342, 0.231, 0.1672], ["Sb", "4e", 0.124, 0.7421, 0.5721], ["Sb", "4e", 0.3846, 0.6596, 0.9467], ["S", "4e", 0.0976, 0.7225, 0.2754], ["S", "4e", 0.1209, 0.191, 0.0633], ["S", "4e", 0.2983, 0.7309, 0.1581], ["S", "4e", 0.3044, 0.2206, 0.4033], ["S", "4e", 0.4998, 0.0111, 0.6534]], "relaxed_in": "r²SCAN+rVV10", "starting_structure": "a measured one from the Crystallography Open Database"}, "ground_state": {"method": "r²SCAN+rVV10", "program": "our DFT code", "energy_above_hull_meV_per_atom": 1, "magnetic_order": "none"}, "notes_on_the_results": {"notes": ["Charges from +1 to −1 were calculated, in a supercell of 72 atoms whose images lie 11.4 Å apart. There, at one mean-value k-point, away from Γ, VASP relaxed ten defect structures with PBEsol, and then, with r²SCAN+rVV10, the best at each charge that the defect held. A relaxation stops, often at its first step in the second functional, once it is predicted to gain under 4 meV more in the first or 8 meV in the second, and that gain is counted. One that runs out of steps may have up to 50 meV left. The size correction (after Kumagai and Oba) uses a static permittivity of 12.1 to 19.0 by axis. Of two sites it is on the one that is lowest at a charge of −1, by 0.12 eV in PBEsol. Its other charges were started only there, and on another site its levels may differ.", "VASP then ran HSE06 on four of the defect's structures and on the perfect cell, with the atoms held. Those are the states that were stable in r²SCAN or might become so, and the hybrid hasn't tested any other charge. The valence-band top is the perfect cell's highest level, moved by r²SCAN's step from its k-point to the true top, and the gap of 2.1 eV is HSE06's by our DFT code. These values leave out spin–orbit coupling, which narrows the ground state's gap by 0.05 eV.", "As the Fermi level rises through the gap, the defect's charge goes from +1 to 0, then −1. (+1/0) lies 0.33 eV above the valence-band top and 1.81 eV below the conduction-band bottom. (0/−1) lies 0.68 eV above the valence-band top and 1.47 eV below the conduction-band bottom.", "Counting from the valence-band top, the study from r²SCAN+rVV10's energies, in the same gap, has (+1/0) unsettled at 0.19 eV; (0/−1) at 0.68 eV. That study's energy at a charge of 0 isn't plain r²SCAN's, whose self-interaction tends to spread a carrier. The trapped hole's energy is taken from its orbital, as calculated in the same structure without that carrier.", "At a charge of −1, it has 3 S at 2.56 to 2.62 Å, where Sb had 3 S at 2.45 to 2.48 Å. At a charge of 0, with one unpaired electron and 41% of the atoms' spin on one Sn, it has 3 S at 2.45 to 2.49 Å, where Sb had 3 S at 2.45 to 2.48 Å. At a charge of +1, it has 5 S at 2.43 to 2.91 Å, where Sb had 3 S at 2.45 to 2.48 Å, and lies 0.3 Å off the site.", "With self-interaction taken out, the study in r²SCAN traps a hole 0.68 eV from the valence-band top, at a charge of 0. Methods can differ by half an eV or more on such a carrier, even on one structure."]}, "run_times": {"this_property": ["Our DFT code, r²SCAN single point (36 atoms, 12 k-points): 28 s on 4 vCPUs (AMD EPYC).", "Our DFT code, r²SCAN single point (36 atoms, 48 k-points): 23 s on 16 vCPUs (AMD EPYC).", "Our DFT code, r²SCAN single point with band energies, 6 runs (36 atoms, 12 k-points): from 13 s (bands at 10 k-points) to 52 s (bands at 60 k-points) on 16 vCPUs (AMD EPYC), summing to 2.6 min.", "Our DFT code, HSE06 single point with band energies (36 atoms, 12 k-points, bands at 2 k-points): 3.6 min on 32 vCPUs (Intel Xeon).", "Our DFT code, r²SCAN single point with band energies (36 atoms, 30 k-points, bands at 4 k-points): 25 s on 16 vCPUs (Intel Xeon).", "Our DFT code, r²SCAN DFPT Γ-point phonons, permittivity and Born charges with their ground state (36 atoms, 18 k-points): 92 min on 16 vCPUs (Intel Xeon).", "pydefect, finite-size charge corrections, 18 runs: 2 to 5 s each on 4 vCPUs (AMD EPYC), summing to 53 s.", "Its runs, timed or not, include those on the perfect crystal, and the semilocal search for the defect's structures."]}}